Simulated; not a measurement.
{"formula": "Y4AlSn3", "space_group": "Pmm2", "property": "Mössbauer parameters", "of": {"nucleus": "119Sn"}, "method": {"name": "r²SCAN", "program": "dft", "known_error": "In our tests its isomer shifts missed 27 measured ones by 0.12 mm/s on average, and its splittings were typically a quarter off, and too large for tin(II)."}, "notes": ["The parameters are for atoms at rest. Velocities are for the γ ray of 23.87 keV. The splitting has the sign of eQVzz, for the excited level's tabulated quadrupole moment Q of −132 mb (Stone, IAEA, INDC(NDS)-0833, 2021). A site's number counts its element's sites in the structure's order.", "The isomer shift is against CaSnO₃ or SnO₂, from the density at the nucleus by a straight line that is fitted to the measured shifts of 27 sites. How well it ranks similar crystals hasn't been tested.", "Spin–orbit coupling is left out, which can move the gradients at and beside Sn. In our tests it moved some heavy elements' by next to nothing, and Bi's in Bi₂Se₃ by over half."], "values": {"sites": {"Sn1": {"isomer_shift_mm_per_s": 1.88, "quadrupole_splitting_mm_per_s": 1.13, "Vzz_1e21_V_per_m2": -13.4, "asymmetry": 0.31, "Vzz_axis": "along b"}, "Sn2": {"isomer_shift_mm_per_s": 1.75, "quadrupole_splitting_mm_per_s": 0.58, "Vzz_1e21_V_per_m2": -7.01, "asymmetry": 0.14, "Vzz_axis": "along b"}, "Sn3": {"isomer_shift_mm_per_s": 1.89, "quadrupole_splitting_mm_per_s": 1.16, "Vzz_1e21_V_per_m2": -13.9, "asymmetry": 0.17, "Vzz_axis": "along b"}}, "mean_isomer_shift_mm_per_s": 1.84}, "structure": {"cell": {"a": 4.228, "b": 4.509, "c": 11.322}, "sites": [["Y", "1a", 0, 0, 0], ["Y", "1b", 0, 0.5, 0.5095], ["Y", "1c", 0.5, 0, 0.28], ["Y", "1d", 0.5, 0.5, 0.7779], ["Al", "1a", 0, 0, 0.7248], ["Sn", "1b", 0, 0.5, 0.2363], ["Sn", "1c", 0.5, 0, 0.5622], ["Sn", "1d", 0.5, 0.5, 0.0516]], "relaxed_in": "r²SCAN", "starting_structure": "a guess, made by putting other elements into a known structure and scaling its cell"}, "ground_state": {"method": "r²SCAN", "program": "dft", "energy_above_hull_meV_per_atom": 44, "magnetic_order": "none"}, "notes_on_the_results": {"notes": ["By Löwdin's projections, Sn1's valence shell holds 1.35 s and 3.07 p electrons, of which the p orbital along the axis of Vzz holds 1.16 electrons, and the two across it 0.96 each on average; Sn2's valence shell holds 1.28 s and 3.17 p electrons, of which the p orbital along the axis of Vzz holds 1.14 electrons, and the two across it 1.01 each on average; Sn3's valence shell holds 1.34 s and 3.07 p electrons, of which the p orbital along the axis of Vzz holds 1.16 electrons, and the two across it 0.96 each on average. These counts move charge from anions to cations, so they compare only between sites with like neighbours, and to about 0.03 electron. In our tests such counts followed large changes of a gradient, but not always those of about 10%. In a few test crystals an s electron was worth about +3.6 mm/s of shift, and a p electron −0.4."]}, "run_times": {"this_property": ["r²SCAN single point with electric field gradients, 2 runs (8 atoms): 17 s (880 k-points) and 28 s (1,820 k-points) on 16 vCPUs (AMD EPYC).", "r²SCAN single point (8 atoms, 432 k-points): 38 s on 4 vCPUs (AMD EPYC).", "Together these used 15 vCPU-minutes."]}}